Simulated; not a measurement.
{"formula": "SrFeOS", "space_group": "P2_1/m", "property": "orbital make-up of the electronic states", "method": {"name": "r²SCAN, with Löwdin's projections of the states", "program": "our DFT code", "known_error": "In our tests on 61 crystals, our DFT code and VASP agreed within 0.05 eV on a centre and 1 point on a share nine times in ten, but another choice of orbitals often changes a share by 10 to 60% of itself, and typically moves a centre by 0.1 eV, or by 0.3 for an early metal's d and 0.7 for a metal's p."}, "notes": ["Our DFT code projects the states on free atoms' orbitals, made orthogonal by Löwdin's method, and our own script averages over energy, so counts and shares are approximate.", "A shell's centre is the mean energy of the middle 80% of its filled states, over all its element's atoms, and its marks are the means around their 10% and 90% points. Its count includes its share of the bonds, so a formally empty shell has one too.", "What a shell has below the lowest energy that is counted, as in the 2s bands of N, O and F, is left out, so its count can be short.", "Energies are from the valence-band top, and states are counted down to −12 eV. A shell may have gaps between its marks, so its centre is a mean and needn't be a level. Weight in a distant band can pull a mark far out, and the centre too.", "The shares of the highest filled and the lowest empty state are means over any states that are degenerate with them. Those within 0.3 eV can differ, since a flatter band nearby can outweigh that state.", "The rest of the states lies in shells that aren't named, such as most elements' outer s, or in no orbital, as between the atoms. Most metals' empty p shells aren't projected on, so their neighbours' counts and shares take in part of that weight.", "The empty d shell of Sr is projected on for the shares, and not for the counts.", "The d shell of Sr is wide enough to take in part of the neighbours' states, so its weight in the filled states can be too high.", "The remaining notes are on the crystal's structure and ground state.", "r²SCAN can choose the wrong magnetic order, or give one to a crystal that really has none.", "r²SCAN puts the magnetic metals Cr, Fe and Co too low in energy beside many of their compounds, so this crystal's energy above the hull may be too high."], "caution": "The crystal's structure or ground state is in some doubt; see the notes after the results.", "structure": {"cell": {"a": 3.746, "b": 4.471, "c": 8.614, "beta": 96.86}, "sites": [["Sr", "2e", 0.1865, 0.25, 0.3108], ["Fe", "2e", 0.2647, 0.25, 0.9417], ["O", "2e", 0.7853, 0.25, 0.0307], ["S", "2e", 0.295, 0.25, 0.6641]], "relaxed_in": "r²SCAN", "starting_structure": "a calculated one from the Open Quantum Materials Database"}, "values": {"filled_shells": {"Fe 3d": {"electrons_per_atom": 6.3, "centre_eV": -3.19, "lower_mark_eV": -5.9, "upper_mark_eV": -0.4}, "O 2p": {"electrons_per_atom": 5.2, "centre_eV": -4.83, "lower_mark_eV": -6.6, "upper_mark_eV": -2.1}, "S 3p": {"electrons_per_atom": 5.3, "centre_eV": -3.28, "lower_mark_eV": -4.7, "upper_mark_eV": -2.0}}, "shares_within_0.3_eV_of_the_valence_band_top_percent": {"Fe 3d": 88, "O 2p": 5, "S 3p": 3, "Sr 4d": 3, "the rest": 2}, "shares_within_0.3_eV_of_the_conduction_band_bottom_percent": {"Fe 3d": 75, "Sr 4d": 11, "O 2p": 5, "S 3p": 2, "the rest": 7}, "shares_of_the_highest_filled_state_percent": {"Fe 3d": 88, "O 2p": 6, "S 3p": 2, "Sr 4d": 2, "the rest": 1}, "shares_of_the_lowest_empty_state_percent": {"Fe 3d": 42, "Sr 4d": 15, "S 3p": 3, "O 2p": 3, "the rest": 37}}, "ground_state": {"method": "r²SCAN", "program": "our DFT code", "energy_above_hull_meV_per_atom": 220, "magnetic_order": "antiferromagnetic", "kind_of_order_is_decided_in_this_method": false}, "notes_on_the_results": {"notes": ["The remaining notes are on the crystal's structure and ground state.", "The crystal's relaxation began in space group P4/nmm with 8 atoms in the primitive cell, and didn't keep that symmetry.", "The magnetic order is undecided, since the states that were compared may fill their orbitals differently.", "Against the structure on which the magnetic orders were first compared, the lowest one's relaxation strains the crystal by up to 12.2% and shifts atoms by up to 0.30 Å.", "Without a U, the gap in r²SCAN of a compound with moments on an open d shell can be several times too narrow."]}, "run_times": {"this_property": ["Our DFT code, r²SCAN single point with density of states, 2 runs (16 atoms, 112 k-points, 728-point k-mesh for the density of states, spin-polarised): 92 s to 1.8 min each on 16 vCPUs (AMD EPYC).", "Of these, the runs added for the analysis of the shells (methods run: r²SCAN) used 29 vCPU-minutes.", "Of these, the runs added for the analysis of the band edges (methods run: r²SCAN) used 25 vCPU-minutes.", "A calculation may also rest on runs that weren't added for it."]}}